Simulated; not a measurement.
{"series": "Ions by the loss of X from Si(nBu)X2, in the gas", "what_changes": "the ligand X", "about": "These values are gathered from the members' own records, and the series may have further members that aren't given here. A pair of members is compared in the methods that have both. The methods disagree on it if two put it in opposite orders, each by more than any stated margin, and it's otherwise too close to tell if one is within that margin. Signs are counted likewise. A percentage is null where the mean size is within the margin. Agreement between methods doesn't show that they're right.", "quantities": [{"quantity": "the threshold at 0 K of dissociative attachment, with the electron on what is lost, in eV", "methods_and_checks": ["A threshold is the least energy that an electron has to bring for the parts at rest, with no barrier or resonance calculated, and a negative one means that the step gives out energy. Single points in PySCF, in a triple-zeta basis with diffuse functions (quadruple zeta for CCSD(T)), on ωB97X-D3(BJ) structures, with a shared spin–orbit shift and, unless the value is vertical, zero-point energy. A member may never have been made. Each ion has the lowest form that any start reached. Other isomers weren't searched for, and may lie lower. Thresholds of attachment aren't checked against measurements."], "members": [{"member": "e⁻ + SiH2(nBu) → SiH(nBu) + H⁻ (X = H)", "ωB97M-V": 1.95, "PBE0-D3(BJ)": 2.29, "r²SCAN-D4": 2.35, "B2GP-PLYP-D3(BJ)": 2.37, "CCSD(T)": 2.13}, {"member": "e⁻ + SiMe2(nBu) → SiMe(nBu) + CH3⁻ (X = Me)", "ωB97M-V": 2.54, "PBE0-D3(BJ)": 2.91, "r²SCAN-D4": 2.94, "B2GP-PLYP-D3(BJ)": 2.76, "CCSD(T)": 2.63}, {"member": "e⁻ + Si(nBu)F2 → Si(nBu)F + F⁻ (X = F)", "ωB97M-V": 1.7, "PBE0-D3(BJ)": 2.0, "r²SCAN-D4": 2.19, "B2GP-PLYP-D3(BJ)": 1.87, "CCSD(T)": 1.84}, {"member": "e⁻ + Si(nBu)Cl2 → Si(nBu)Cl + Cl⁻ (X = Cl)", "ωB97M-V": -0.32, "PBE0-D3(BJ)": 0.0, "r²SCAN-D4": 0.09, "B2GP-PLYP-D3(BJ)": -0.12, "CCSD(T)": -0.21}], "agreement": {"margin": 0.05, "all methods": {"on_each_member's_sign": {"agree": 3, "disagree": 1}, "on_each_pair's_order": {"agree": 6, "disagree": 0}}, "PBE0-D3(BJ) against ωB97M-V": {"on_each_member's_sign": {"agree": 3, "disagree": 0, "too_close_to_tell": 1}, "on_each_pair's_order": {"agree": 6, "disagree": 0}, "mean_difference": 0.333, "mean_absolute_difference_as_percent_of_the_mean_size": 20.4, "mean_absolute_difference_in_changes_between_members_as_percent_of_their_mean_size": 2.6}, "r²SCAN-D4 against ωB97M-V": {"on_each_member's_sign": {"agree": 3, "disagree": 1}, "on_each_pair's_order": {"agree": 6, "disagree": 0}, "mean_difference": 0.425, "mean_absolute_difference_as_percent_of_the_mean_size": 26.1, "mean_absolute_difference_in_changes_between_members_as_percent_of_their_mean_size": 3.2}, "B2GP-PLYP-D3(BJ) against ωB97M-V": {"on_each_member's_sign": {"agree": 4, "disagree": 0}, "on_each_pair's_order": {"agree": 6, "disagree": 0}, "mean_difference": 0.253, "mean_absolute_difference_as_percent_of_the_mean_size": 15.5, "mean_absolute_difference_in_changes_between_members_as_percent_of_their_mean_size": 8.7}, "CCSD(T) against ωB97M-V": {"on_each_member's_sign": {"agree": 4, "disagree": 0}, "on_each_pair's_order": {"agree": 6, "disagree": 0}, "mean_difference": 0.13, "mean_absolute_difference_as_percent_of_the_mean_size": 8.0, "mean_absolute_difference_in_changes_between_members_as_percent_of_their_mean_size": 3.4}}}, {"quantity": "the threshold at 0 K of dissociative ionisation, in eV", "methods_and_checks": ["A threshold is the least energy that an electron has to bring for the parts at rest, with no barrier or resonance calculated, and a negative one means that the step gives out energy. Single points in PySCF, in a triple-zeta basis with diffuse functions (quadruple zeta for CCSD(T)), on ωB97X-D3(BJ) structures, with a shared spin–orbit shift and, unless the value is vertical, zero-point energy. A member may never have been made. Each ion has the lowest form that any start reached. Other isomers weren't searched for, and may lie lower. The check that follows covers only the members that are marked as within it. On 16 measured thresholds of dissociative ionisation (of halomethanes, three hydrides and three carbonyls), ωB97M-V is off by a mean of 0.25 eV (2.1%), which passes the limit of 3% that was set beforehand, as do its trends."], "members": [{"member": "e⁻ + SiH2(nBu) → SiH(nBu)⁺ + H + 2 e⁻ (X = H)", "ωB97M-V": 10.29, "PBE0-D3(BJ)": 10.2, "r²SCAN-D4": 10.3, "B2GP-PLYP-D3(BJ)": 10.32, "CCSD(T)": 10.48}, {"member": "e⁻ + SiMe2(nBu) → SiMe(nBu)⁺ + CH3 + 2 e⁻ (X = Me)", "ωB97M-V": 9.77, "PBE0-D3(BJ)": 9.7, "r²SCAN-D4": 9.58, "B2GP-PLYP-D3(BJ)": 9.75, "CCSD(T)": 9.91}, {"member": "e⁻ + Si(nBu)F2 → Si(nBu)F⁺ + F + 2 e⁻ (X = F)", "ωB97M-V": 13.09, "PBE0-D3(BJ)": 12.96, "r²SCAN-D4": 13.09, "B2GP-PLYP-D3(BJ)": 13.16, "CCSD(T)": 13.29}, {"member": "e⁻ + Si(nBu)Cl2 → Si(nBu)Cl⁺ + Cl + 2 e⁻ (X = Cl)", "ωB97M-V": 11.24, "PBE0-D3(BJ)": 11.21, "r²SCAN-D4": 11.24, "B2GP-PLYP-D3(BJ)": 11.24, "CCSD(T)": 11.34}], "agreement": {"margin": 0.05, "all methods": {"on_each_member's_sign": {"agree": 4, "disagree": 0}, "on_each_pair's_order": {"agree": 6, "disagree": 0}}, "PBE0-D3(BJ) against ωB97M-V": {"on_each_member's_sign": {"agree": 4, "disagree": 0}, "on_each_pair's_order": {"agree": 6, "disagree": 0}, "mean_difference": -0.08, "mean_absolute_difference_as_percent_of_the_mean_size": 0.7, "mean_absolute_difference_in_changes_between_members_as_percent_of_their_mean_size": 2.9}, "r²SCAN-D4 against ωB97M-V": {"on_each_member's_sign": {"agree": 4, "disagree": 0}, "on_each_pair's_order": {"agree": 6, "disagree": 0}, "mean_difference": -0.045, "mean_absolute_difference_as_percent_of_the_mean_size": 0.5, "mean_absolute_difference_in_changes_between_members_as_percent_of_their_mean_size": 5.5}, "B2GP-PLYP-D3(BJ) against ωB97M-V": {"on_each_member's_sign": {"agree": 4, "disagree": 0}, "on_each_pair's_order": {"agree": 6, "disagree": 0}, "mean_difference": 0.02, "mean_absolute_difference_as_percent_of_the_mean_size": 0.3, "mean_absolute_difference_in_changes_between_members_as_percent_of_their_mean_size": 2.7}, "CCSD(T) against ωB97M-V": {"on_each_member's_sign": {"agree": 4, "disagree": 0}, "on_each_pair's_order": {"agree": 6, "disagree": 0}, "mean_difference": 0.158, "mean_absolute_difference_as_percent_of_the_mean_size": 1.4, "mean_absolute_difference_in_changes_between_members_as_percent_of_their_mean_size": 3.2}}}, {"quantity": "the threshold at 0 K of dissociative attachment, with the electron on what remains, in eV", "methods_and_checks": ["A threshold is the least energy that an electron has to bring for the parts at rest, with no barrier or resonance calculated, and a negative one means that the step gives out energy. Single points in PySCF, in a triple-zeta basis with diffuse functions (quadruple zeta for CCSD(T)), on ωB97X-D3(BJ) structures, with a shared spin–orbit shift and, unless the value is vertical, zero-point energy. A member may never have been made. Each ion has the lowest form that any start reached. Other isomers weren't searched for, and may lie lower. Thresholds of attachment aren't checked against measurements."], "members": [{"member": "e⁻ + SiH2(nBu) → SiH(nBu)⁻ + H (X = H)", "ωB97M-V": 2.07, "PBE0-D3(BJ)": 2.05, "r²SCAN-D4": 2.09, "B2GP-PLYP-D3(BJ)": 2.14, "CCSD(T)": 2.06}, {"member": "e⁻ + SiMe2(nBu) → SiMe(nBu)⁻ + CH3 (X = Me)", "ωB97M-V": 2.22, "PBE0-D3(BJ)": 2.25, "r²SCAN-D4": 2.1, "B2GP-PLYP-D3(BJ)": 2.25, "CCSD(T)": 2.15}, {"member": "e⁻ + Si(nBu)F2 → Si(nBu)F⁻ + F (X = F)", "ωB97M-V": 4.69, "PBE0-D3(BJ)": 4.66, "r²SCAN-D4": 4.81, "B2GP-PLYP-D3(BJ)": 4.8, "CCSD(T)": 4.73}, {"member": "e⁻ + Si(nBu)Cl2 → Si(nBu)Cl⁻ + Cl (X = Cl)", "ωB97M-V": 2.5, "PBE0-D3(BJ)": 2.56, "r²SCAN-D4": 2.62, "B2GP-PLYP-D3(BJ)": 2.53, "CCSD(T)": 2.42}], "agreement": {"margin": 0.05, "all methods": {"on_each_member's_sign": {"agree": 4, "disagree": 0}, "on_each_pair's_order": {"agree": 5, "disagree": 0, "too_close_to_tell": 1}}, "PBE0-D3(BJ) against ωB97M-V": {"on_each_member's_sign": {"agree": 4, "disagree": 0}, "on_each_pair's_order": {"agree": 6, "disagree": 0}, "mean_difference": 0.01, "mean_absolute_difference_as_percent_of_the_mean_size": 1.2, "mean_absolute_difference_in_changes_between_members_as_percent_of_their_mean_size": 3.9}, "r²SCAN-D4 against ωB97M-V": {"on_each_member's_sign": {"agree": 4, "disagree": 0}, "on_each_pair's_order": {"agree": 5, "disagree": 0, "too_close_to_tell": 1}, "mean_difference": 0.035, "mean_absolute_difference_as_percent_of_the_mean_size": 3.3, "mean_absolute_difference_in_changes_between_members_as_percent_of_their_mean_size": 10.1}, "B2GP-PLYP-D3(BJ) against ωB97M-V": {"on_each_member's_sign": {"agree": 4, "disagree": 0}, "on_each_pair's_order": {"agree": 6, "disagree": 0}, "mean_difference": 0.06, "mean_absolute_difference_as_percent_of_the_mean_size": 2.1, "mean_absolute_difference_in_changes_between_members_as_percent_of_their_mean_size": 3.4}, "CCSD(T) against ωB97M-V": {"on_each_member's_sign": {"agree": 4, "disagree": 0}, "on_each_pair's_order": {"agree": 6, "disagree": 0}, "mean_difference": -0.03, "mean_absolute_difference_as_percent_of_the_mean_size": 1.7, "mean_absolute_difference_in_changes_between_members_as_percent_of_their_mean_size": 5.2}}}]}